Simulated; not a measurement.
{"formula": "Sc5Pd4Ag", "space_group": "P4/mmm", "property": "electric field gradients and quadrupole couplings", "method": {"name": "r²SCAN", "program": "dft", "known_error": "In our tests on 74 crystals, 83 quadrupole couplings of various elements lay typically 10% from the measured ones, and within 25% four times in five, though small ones can be far off."}, "caution": "Some of these results are doubtful; see the notes after them.", "values": {"sites": null}, "structure": {"cell": {"a": 3.32, "c": 16.569}, "sites": [["Sc", "1a", 0, 0, 0], ["Sc", "2g", 0, 0, 0.1962], ["Sc", "2g", 0, 0, 0.392], ["Pd", "2h", 0.5, 0.5, 0.0979], ["Pd", "2h", 0.5, 0.5, 0.2949], ["Ag", "1d", 0.5, 0.5, 0.5]], "relaxed_in": "r²SCAN", "starting_structure": "a calculated one from the Alexandria database"}, "ground_state": {"method": "r²SCAN", "program": "dft", "energy_above_hull_meV_per_atom": 1, "magnetic_order": "none"}, "notes_on_the_results": {"notes": ["The gradients are for atoms at rest. Vzz is the tensor's principal value of largest size, in 10²¹ V/m², and η its asymmetry. C_Q is the size of eQVzz/h, for ⁴⁵Sc, which has spin 7/2 and Q = −220 mb (Stone, IAEA, INDC(NDS)-0833, 2021). A site's number counts its element's sites in the structure's order. None is given as a value, since a gradient at Sc didn't settle.", "At Sc1, Vzz = +0.48 along c and η = 0, so ⁴⁵Sc has C_Q = 2.58 MHz and its highest NQR line at 0.552 MHz. A coarser mesh of k-points changes it by 10%.", "At Sc2, Vzz = +0.38 along c and η = 0, so ⁴⁵Sc has C_Q = 2.01 MHz and its highest NQR line at 0.431 MHz. A coarser mesh of k-points changes it by 14%.", "The gradient at Sc3 didn't settle, since its Vzz of about −0.18 changes by 0.07 on a coarser mesh of k-points.", "Vzz at other sites: Pd1 −0.74, Pd2 −0.08, Ag +1.87. Vzz at Pd2 is unsure, since it changes much with the k-points.", "At another element's site that isn't called unsure, a coarser mesh of k-points may change the gradient by up to a quarter, or by 0.04 × 10²¹ V/m² where it is small."]}, "run_times": {"this_property": ["r²SCAN single point with electric field gradients (10 atoms, 2,166 k-points): 21 s on 16 vCPUs (AMD EPYC).", "r²SCAN single point with electric field gradients (10 atoms, 1,024 k-points): 29 s on 4 vCPUs (AMD EPYC).", "Together these used 7.5 vCPU-minutes."]}}